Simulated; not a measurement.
{"formula": "La3RhZn", "space_group": "Fmmm", "property": "magnetic ground state among collinear orders", "method": {"name": "r²SCAN", "program": "dft", "known_error": "On metals with no moment on V to Ni or in an f shell in our tests, it told rightly whether a magnet has a net moment or is an antiferromagnet in 4 of 7, gave moments to 7 of 18 that have no magnetic order, and made weak magnets' moments several times too large. Its competing phases and elements may have used any of our builds. Put on one zero, their energies agreed within 0.13 meV per atom in nine of ten, but about one magnetic run in fifty ended in another state."}, "notes": ["The moments are spins alone, and a site's is that within a sphere whose radius is about 0.4 of its atom's shortest bond.", "A label such as La1 counts that element's sites, in the structure's order.", "The polarisation is averaged over about 0.1 eV.", "This is the lowest state found from eight collinear starts."], "caution": "Some of these results are doubtful; see the notes after them.", "structure": {"cell": {"a": 6.663, "b": 9.656, "c": 16.564}, "sites": [["La", "8i", 0, 0, 0.2013], ["La", "16m", 0, 0.1932, 0.403], ["Rh", "8f", 0.25, 0.25, 0.25], ["Zn", "8g", 0.1846, 0, 0]], "relaxed_in": "r²SCAN", "starting_structure": "a calculated one from the Alexandria database"}, "values": {"magnetic_order": "ferromagnetic", "kind_of_order_is_decided_in_this_method": false, "net_moment_μB_per_formula_unit": 0.21, "magnetisation_T": 0.019, "site_moments_μB": {"La1": 0.04}, "spin_polarisation_at_fermi_level_percent": 7}, "ground_state": {"method": "r²SCAN", "program": "dft", "energy_above_hull_meV_per_atom": 47}, "notes_on_the_results": {"notes": ["Its moments are too faint for the states to be ranked, so the kind of order isn't decided.", "DFT often gives a metal weak moments that the real one lacks, so this one's may not be real."]}}